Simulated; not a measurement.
{"film": "Ti5Si3", "face": "Ti₅Si₃(0001)", "precursor": "Ti(CH3)2Cp2", "co_reactants": ["SiH4"], "abbreviations": {"CpH": "cyclopentadiene, C5H6", "Cp": "cyclopentadienyl, C5H5"}, "about": "A calculated cycle of thermal atomic layer deposition (ALD), in growth on one face of the film itself, so it says nothing of nucleation on another material. Its values are calculated, and use a measurement only where they say so. The precursor and the process may never have been tried, and volatility wasn't calculated. * marks an adsorbed species, (g) a gas and (s) a solid. Formulas show which atoms are joined, and no multiple bonds.", "caveat": "In rev-vdW-DF2's tests of this slab with Cl, CO and an adatom, a finer k-mesh than the energies' moved an energy of adsorption by up to 0.005 eV (0.2%), and more held layers by 0.08 eV (3.8%), where the percentages are of those energies' mean size. The moments lie in the slab's held underside, and the calculated crystal has none. They vary by a few μB a cell with the method and the k-mesh, at little cost in energy. r²SCAN+rVV10 would make the clean slab a stronger magnet, and 10 meV an atom lower than without spin, but that state isn't used.", "series": ["Thermal ALD on Ti₅Si₃(0001) with SiH4, in which the metal's precursor changes", "Thermal ALD on Ti₅Si₃(0001) from Ti(CH3)2Cp2, in which the co-reactant changes", "Thermal ALD from Ti(CH3)2Cp2 and SiH4, in which the film or its face changes"], "conditions": "Ti(CH3)2Cp2 at 10 Pa for 2 s, then SiH4 at 100 Pa for 10 s, each followed by 5 s in vacuum.", "method": {"slab": "The slab was cut from the crystal at rev-vdW-DF2's lattice (a = 7.444, c = 5.105 Å), and is 7.7 Å thick, with its lowest 53% of atoms held and Si and Ti outermost. In rev-vdW-DF2 it had the lowest surface energy of 13 endings of 3 low-index faces that aren't polar, each in its smallest cell, at chemical potentials midway between those of the film's equilibria with its two neighbouring solids. It's a magnet in rev-vdW-DF2, with up to 0.3 μB on an atom, and the learned potentials that proposed its structures take no spin.", "dft": "Plane-wave PAW DFT in our DFT code. Each adsorbed fragment and each step was calculated alone on a slab about 11 to 14 Å wide. Learned potentials proposed poses and paths, and rev-vdW-DF2 gave the structures and the adsorbates' harmonic vibrations. r²SCAN+rVV10, optB88-vdW and RPBE are single points on those. optB88-vdW is close kin to rev-vdW-DF2, so their agreement shows little. RPBE has no dispersion, and can leave a molecule unbound on those structures, which acts as a false barrier to its landing, so its kinetics means little for bulky precursors. r²SCAN+rVV10 would make this slab a magnet, so for states with a moment it ran without spin, and rev-vdW-DF2's change with spin was added. ", "network": "The steps were listed by rule: the loss of each ligand, the scissions of small fragments, chosen transfers of H and of ligands, and the ways to volatile products. A step outside that list may be faster. A metal complex or silane that any of our cycles doses is taken only in the pose in which it lands, even where a step makes it on the face. Some have a form that is lower by 0.2 to about 2 eV, so such a step can be far too slow. A larger ligand breaks down only by the one or two routes that a rough search with the learned potential PET-MAD found easiest, and takes H in one order. That choice matters: for one Ru precursor, adding other cycles' carbon fragments cut the growth 7 to 600 times, and the precursor's own deposition thousands of times.", "rates": "Harmonic transition-state theory, on the adsorbates' own modes less a saddle's lowest, with those under 50 cm⁻¹ raised to that, and ideal gases with their full entropy. There's no tunnelling, and equivalent paths count once. Diffusion and a molecule's landing in its adsorbed state are assumed to have no barrier. An atom joins or leaves a solid, with no barrier, as a bare adatom. On a flat face a lone one usually lies well above the solid, so the last ligand may leave more easily at a real step or island. A metal atom can also do so with one of the face's O, as at a kink, and in a further run with one halogen. Either can give etching, which may or may not be real. Where DFT's layers of a compound film's own elements, or of Al or Zn, gather into islands, atoms also pass straight between those and the solids, which can speed etching as well as growth, though a step's values are a lone adatom's. Other atoms first have to leave theirs.", "simulation": "Our own mean-field rate equations, with 15 sites a nm² and nothing fitted to measurements, ran from the clean face for up to 100 cycles. Residues can go on building up for thousands, so even a growth that isn't marked as still changing may later fall, or stop. By-products never return, one with a metal, Si or B but no C or H leaves no faster than its vapour pressure in that functional allows (where it isn't also a reactant, and the calculated solids and 100 Pa of O2 can make it up; RPBE's is often many powers of ten above the others', and can give false etching), and the face keeps its structure. In a cycle, residues stay on top and block the face, and a solid that their chemical potentials favour is only noted. The precursor was also run by itself, on the steps that all its cycles on this face share, and once more with its metal's carbides, nitrides, oxides and phosphides free to grow and one atomic layer of the film within reach. Any carbon of its own can also become graphite, with no barrier, in a third such run, and in no other. In those three its own O, and its N except on a nitride, are crowded as its other fragments are. No other solid has a surface of its own, so the model can miss the growth of an oxide that ends a real window. The cycles ended sooner only where they repeated exactly, or were very slow to integrate. Any others are marked as still changing if their deposit varied by over 5% plus 0.005 atoms a nm² in the last 30, unless they swing. A swing's mean can depend on the time steps. The metal and each calculated compound of the film's two elements can grow, with no barrier to nucleation or to mixing, though a bare metal atom reaches a compound only through its pure solid, and one atomic layer of the earlier film can react in each cycle, or in the whole of a reactant's run by itself. Many windows rest on that depth. Si or B that nothing takes up stays adsorbed, so its dose limits itself by assumption. Bare foreign adatoms that are under 1e-20 a site name no solid, unless the face also holds islands of them, or bare carbon chains.", "crowding": "A fragment's binding weakens as in DFT's layers of it, or of one with the same two or more atoms other than H, and steeply beyond the densest, which a small cell can make too sharp for a large ligand. Any other, and NH3, is raised by the layer's spreading pressure times its van der Waals footprint, and if it's volatile by at most its binding. Any attraction in DFT's layers is left out, unless single atoms gather into islands. A gas with a calculated vapour pressure counts as volatile above 1e-4 Pa, a sharp switch that can itself start or stop the growth. Only this cycle's own layers lend their curves, so another cycle on this face may crowd the same fragment differently. A molecule that may lie on top of the layer takes almost no room, so one that evaporates slowly can pile up past a layer. A metal complex's saddle is raised as its reactants are, and any other by the mean of its two sides. There are no hydrogen bonds between unlike species, so NH3 and H2O are hindered too much. In 5678 of our rev-vdW-DF2 calculations of a fragment or a saddle in a layer of another, made after this rule was chosen, the mean rise was 0.52 eV, and 0.80 eV by this rule, whose mean error was 0.50 eV (77% of the rises' mean size). 40% of those layers were of O, CO, Cl or F, and 75% on pure metals. A full layer can jam, since a step's products need their whole size in it, which can give a false lack of growth. Growth can be very sensitive to those sizes: making one residue 7% smaller cut one cycle's a hundredfold, and giving fragments that differ only in H their own sizes, in place of one, moved some onsets by over 200 K, in several functionals alike. The model also assumes that H crowds only H, that bare metal atoms crowd only each other, that a co-reactant's own O, N, halogen, Si, B, Al or Zn species crowd only each other (but for O beside a halide or oxide precursor), and that all the rest crowd each other. In DFT's layers those groups do crowd each other. The assumption stands in for a real layer's defects and for reactions on top of it, so the groups' amounts can add up to more than a real face holds. One further run has a single group. Where a layer was calculated in two cells, and its lone fragment binds more strongly in the wider one than in the narrower, that gain is left out, as is any smaller repulsion."}, "checks_against_measurements": ["This model missed our pass mark against published processes (70% of each outcome right, and temperatures within 50 K, better than guessing their median and 75% in order). So did an earlier version, whose cases guided its changes. It ran at its own doses, on flat faces, and is fitted to no case, but wasn't built blind to any. Growth counted, self-limited or not, at any temperature that the paper tried, unless one foreign solid stayed favoured. The figures are rev-vdW-DF2's. Its new cases are too few for a pass. Of 6 processes that grew the metal, it grew it in 3, but all of those are just old cases with one more dose. In 6 that grew an oxide or a nitride, it grew no metal, but nothing else either. For 7 precursors, its temperatures of decomposition were a mean 219 K from the published ones (42% of the absolute temperature; +162 K with its sign), or 120 K (23%; +40 K) if their carbon can become graphite, against 85 K for guessing their median. Many of the published ones are only upper bounds, and one is disputed. On the old cases, which are no test of the changes, it grew the metal in 19 of the 24 that did (RPBE in 4, and rev-vdW-DF2 in 2 if every adsorbate crowds every other), and wrongly in 3 of the 11 that didn't. It was off by 78 K (16%; +58 K) in 18 lowest reported temperatures of growth, against 47 K for guessing, and by 267 K (50%; +255 K) in 8 of decomposition, or 126 K (24%; +37 K) with graphite, against 86 K. Temperatures outside 50 to 650 °C count as those ends, and without graphite 9 of the 15 precursors didn't decompose below 650 °C. Most of the processes that grew the metal burn the ligands of Ru, Rh or Ir, and none confirms the model's growth from a chloride, or of a silicide or an aluminide.", "The model also missed our pass mark on published processes for Co, Cu, Ni, Pt, W and four nitrides, with no silicide or aluminide among them. They were listed beforehand, but the model was then changed after runs on closely related cycles, and a few weren't calculated. In rev-vdW-DF2 it grew the metal in 13 of 15 that did (7 if every adsorbate crowds every other, and 4 in RPBE), though two of those were only a Cu precursor's own decomposition. The count stayed at 13 until more of nitrogen's steps were added, which made it 14, but that came after these results had been seen, so the gain is no test. It grew the metal in just 2 of 12 more that had been set aside as poorer tests. It grew a conducting nitride in 2 of 10 that did, and only from 450 °C. Of 28 that gave an oxide, another nitride or nothing, it wrongly grew the conductor in 11 (4 with that crowding), and nothing in 14. With O₂ or O₃ as the only co-reactant, all 12 processes of Co, Cu, Ni and W really gave oxides, but it gave the metal in 7. It was off by a mean 122 K (23% of the absolute temperature; +89 K with its sign) in 11 lowest reported temperatures of growth, most of all on the nitrides, against 79 K for guessing their median. In 11 temperatures of decomposition, many only bounds and none on Cu or Ni, it was off by 264 K (51%; +264 K), or 135 K (26%; +84 K) with graphite, against 66 K. Those figures count as 650 °C the 2 that didn't grow below that, and the 7 that didn't decompose (1 with graphite).", "Against the tabulated enthalpies of 26 whole reactions of 12 precursors (halides, carbonyls and RuO₄), for each molecule of precursor, the mean absolute error was 1.57 eV (47% of the mean size) in rev-vdW-DF2, 1.59 (47%) in r²SCAN+rVV10, 1.94 (57%) in optB88-vdW and 1.76 (52%) in RPBE. Every one was too far uphill in every method, so the methods' spread doesn't show this error. VASP repeated three of them in all but RPBE, and was a further 0.05 to 0.36 eV uphill (2% to 13% of the error). In rev-vdW-DF2, 93 differences between them of over 0.3 eV (5.1 on average) were 15% off, and 95% had the right sign. So rev-vdW-DF2 missed our pass mark (0.5 eV and 15%). For 3 that burn two precursors' ligands, the mean absolute error was 5.53 eV (8.9% of the mean size) in rev-vdW-DF2, 4.46 (7.1%) in r²SCAN+rVV10, 5.67 (9.1%) in optB88-vdW and 4.88 (7.8%) in RPBE. So rev-vdW-DF2 missed our pass mark (the same).", "Against 15 barriers of small molecules on Ru, Rh, Ir and NiAl, derived from measurements (three are those of functionals that match molecular beams, one of them RPBE), the mean absolute error was 0.41 eV (46% of the mean size) in rev-vdW-DF2, 0.50 (55%) in r²SCAN+rVV10, 0.35 (39%) in optB88-vdW and 0.16 (18%) in RPBE. On average rev-vdW-DF2 put the 7 from the gas 0.56 eV (77%) too low, the 5 splittings on the surface 0.29 eV (31%) too low and the 3 recombinations 0.28 eV (22%) too high. In rev-vdW-DF2, 29 differences between them of over 0.2 eV (0.87 on average) were 58% off, and 86% had the right sign. So rev-vdW-DF2 missed our pass mark (0.2 eV and 25%, with differences under 50% off and 85% right in sign). RPBE met it. Trends between faces are barely tested. No measured case had a halogen, a precursor or a large ligand, or was on Mo or a silicide.", "Against 9 binding energies of H, O and small molecules on Ru, Rh and Ir, derived from measurements, the mean absolute error was 0.33 eV (29% of the mean size) in rev-vdW-DF2, 0.49 (43%) in r²SCAN+rVV10, 0.33 (29%) in optB88-vdW and 0.29 (25%) in RPBE. In rev-vdW-DF2, all of them were too strong. RPBE's error is mostly that of NH₃ and two alkanes, which it binds too weakly or not at all. In rev-vdW-DF2, 7 differences between them of over 0.2 eV (0.61 on average) were 25% off, and 100% had the right sign. So rev-vdW-DF2 missed our pass mark (0.2 eV and 25%, with differences under 50% off and 85% right in sign). Trends between faces are barely tested. No measured case had a halogen, a precursor or a large ligand, or was on Mo or a compound."], "this_network": {"fragments": 62, "steps": {"with a saddle": 83, "with no saddle on their lowest proposed path": 3, "with an estimated top": 6}, "layers": 12}, "how_steps_are_given": "Each functional's list is the reaction energy and the barrier (electronic, in eV), and log10 of the rate constant per second at 200, 300 and 400 °C. All are for the bare face, and count from reactants that lie apart, so crowding changes them. A rate is the constant times each reactant's coverage, and a landing's is for one site at its dose's pressure. The bonds and the prefactor are rev-vdW-DF2's, and the prefactor goes with the electronic barrier at 300 °C. The lists of fastest steps rank only scissions, chosen transfers and desorption, and not additions or most other reverse steps, which may be faster.", "cycle": {"simulation": "rev-vdW-DF2's at 400 °C", "outcome": "no growth of Ti5Si3, with solid SiC favoured", "route": "A closed route for one unit of film, which doesn't run at any useful rate. It's pieced together from the commonest steps in any of that simulation's cycles, with a preference for taking up a co-reactant and for ordinary by-products.", "net": {"reaction": "5 Ti(CH3)2Cp2(g) + 13 SiH4(g) → Ti5Si3(s) + 10 cyclo[CH(SiH3)CHCHCHCH](g) + 10/3 CH3CH2CH3(g) + 38/3 H2(g)", "electronic energy, and free energy at 200, 300 and 400 °C with each gas at 1 bar, in eV": {"rev-vdW-DF2": [0.29, -5.3, -6.39, -7.5], "r²SCAN+rVV10": [1.78, -3.81, -4.89, -6.01], "optB88-vdW": [1.42, -4.17, -5.25, -6.37], "RPBE": [-0.6, -6.19, -7.28, -8.39]}, "agreement": "The functionals agree on the sign at 300 °C, where they differ by up to 2.39 eV, or 40% of its mean size.", "by_other_methods": {"about": "Enthalpy at 298 K, partly from measurement. The gases and the solid's free atoms are in each method, in Gaussians, with rev-vdW-DF2's vibrations. The atoms condense by their elements' measured enthalpies of sublimation (CRC Handbook, 2000), and a compound forms from its elements in rev-vdW-DF2. It has no spin–orbit coupling, whose lowering of a heavy atom would put deposition further downhill. No rate or simulation uses it. Against the tabulated enthalpies of 12 reductions of gaseous halides and oxides by H₂, the mean absolute error was 0.46 eV (20% of the mean size) in ωB97M-V, 0.55 (23%) in ωB97M(2) and 0.35 (15%) in CCSD(T). So ωB97M-V missed our pass mark (0.5 eV and 15%). On the 26 reactions by which the slabs' methods were checked, the mean absolute error was 0.72 eV (21% of the mean size) in ωB97M-V, 0.85 (25%) in ωB97M(2) and 0.32 (9.4%) in CCSD(T). On the 3 that burn ligands, the mean absolute error was 1.68 eV (2.7% of the mean size) in ωB97M-V, 1.68 (2.7%) in ωB97M(2) and 0.32 (2.1%) in CCSD(T) (on the 1 that gave a value). No scored case had Rh or Ir.", "enthalpy_at_25_°C_eV": {"CCSD(T)": 0.81, "ωB97M-V": -2.12, "ωB97M(2)": 0.19}}}, "doses": [{"dose": "Ti(CH3)2Cp2", "sum": "5 Ti(CH3)2Cp2(g) + 3 Si* → Ti5Si3(s) + 10 cyclo[CCCCHCH]* + 10/3 CHCHC* + 160/3 H*", "steps": [{"step": "Ti(CH3)2Cp2(g) → Ti(CH3)2Cp2*", "times": "5", "rev-vdW-DF2": [-1.81, 0.0, 3.7, 3.7, 3.7], "r²SCAN+rVV10": [-1.92, 0.0, 3.7, 3.7, 3.7], "optB88-vdW": [-1.82, 0.0, 3.7, 3.7, 3.7], "RPBE": [-0.14, 0.0, 0.1, -0.1, -0.2]}, {"step": "Ti(CH3)2Cp2* → Ti(CH2)(CH3)Cp2* + H*", "times": "5", "note": "Its top isn't a converged saddle, but is held where a learned potential's was.", "rev-vdW-DF2": [-1.99, 0.57, 9.0, 9.7, 10.2], "r²SCAN+rVV10": [-1.88, 0.71, 7.5, 8.5, 9.2], "optB88-vdW": [-1.64, 0.69, 7.6, 8.6, 9.3], "RPBE": [-0.64, 1.22, 2.0, 3.9, 5.3], "log10_prefactor": 14.7}, {"step": "Ti(CH2)(CH3)Cp2* → Ti(CH3)Cp2* + CH2*", "times": "5", "rev-vdW-DF2": [-1.8, 1.02, 0.2, 2.4, 3.9], "r²SCAN+rVV10": [-1.89, 0.95, 0.9, 3.0, 4.4], "optB88-vdW": [-1.75, 0.77, 2.9, 4.6, 5.8], "RPBE": [-1.6, 0.31, 7.7, 8.6, 9.2], "bonds_at_the_saddle": "Ti–C 3.02 Å", "log10_prefactor": 11.3}, {"step": "Ti(CH3)Cp2* → TiCp2* + CH3*", "times": "5", "rev-vdW-DF2": [-0.87, 0.62, 7.0, 8.1, 8.9], "r²SCAN+rVV10": [-0.93, 0.71, 6.0, 7.3, 8.2], "optB88-vdW": [-0.86, 0.6, 7.2, 8.3, 9.0], "RPBE": [-0.85, 0.56, 7.5, 8.6, 9.3], "bonds_at_the_saddle": "Ti–C 3.20 Å", "log10_prefactor": 13.5}, {"step": "TiCp2* → Ti(cyclo[CCHCHCHCH])(Cp)* + H*", "times": "5", "rev-vdW-DF2": [-1.16, 0.76, 4.8, 6.2, 7.1], "r²SCAN+rVV10": [-1.19, 0.68, 5.7, 6.9, 7.7], "optB88-vdW": [-1.13, 0.78, 4.6, 6.0, 7.0], "RPBE": [-1.44, 0.55, 7.1, 8.1, 8.8], "bonds_at_the_saddle": "C–H 1.48 Å", "log10_prefactor": 12.9}, {"step": "Ti(cyclo[CCHCHCHCH])(Cp)* → Ti(Cp)* + cyclo[CCHCHCHCH]*", "times": "5", "note": "Its top isn't a converged saddle, but is held where a learned potential's was.", "rev-vdW-DF2": [0.05, 0.7, 6.1, 7.2, 8.0], "r²SCAN+rVV10": [0.02, 0.66, 6.6, 7.6, 8.3], "optB88-vdW": [0.05, 0.69, 6.3, 7.3, 8.1], "RPBE": [-0.12, 1.0, 2.9, 4.5, 5.7], "log10_prefactor": 13.3}, {"step": "Ti(Cp)* → Ti(cyclo[CCHCHCHCH])* + H*", "times": "5", "rev-vdW-DF2": [-0.74, 0.77, 5.8, 6.9, 7.7], "r²SCAN+rVV10": [-0.78, 0.84, 5.1, 6.4, 7.3], "optB88-vdW": [-0.58, 0.88, 4.6, 6.0, 6.9], "RPBE": [-0.17, 1.09, 2.4, 4.2, 5.4], "bonds_at_the_saddle": "C–H 1.52 Å", "log10_prefactor": 13.7}, {"step": "Ti(cyclo[CCHCHCHCH])* → Ti* + cyclo[CCHCHCHCH]*", "times": "5", "rev-vdW-DF2": [0.32, 0.75, 4.6, 5.9, 6.9], "r²SCAN+rVV10": [0.43, 0.9, 3.0, 4.6, 5.8], "optB88-vdW": [0.36, 0.74, 4.7, 6.1, 7.1], "RPBE": [0.55, 0.95, 2.5, 4.3, 5.5], "bonds_at_the_saddle": "Ti–C 3.96 Å", "log10_prefactor": 12.6}, {"step": "cyclo[CCHCHCHCH]* → cyclo[CCCHCHCH]* + H*", "times": "10", "rev-vdW-DF2": [-1.62, 0.3, 10.9, 11.2, 11.5], "r²SCAN+rVV10": [-1.73, 0.31, 10.7, 11.1, 11.4], "optB88-vdW": [-1.61, 0.34, 10.4, 10.8, 11.1], "RPBE": [-1.49, 0.37, 10.1, 10.6, 10.9], "bonds_at_the_saddle": "C–H 1.44 Å", "log10_prefactor": 13.8}, {"step": "cyclo[CCCHCHCH]* → cyclo[CCCCHCH]* + H*", "times": "10", "rev-vdW-DF2": [-0.99, 1.29, 0.8, 2.9, 4.4], "r²SCAN+rVV10": [-1.05, 1.36, 0.0, 2.2, 3.8], "optB88-vdW": [-0.93, 1.37, -0.1, 2.2, 3.8], "RPBE": [-0.78, 1.44, -0.9, 1.5, 3.3], "bonds_at_the_saddle": "C–H 1.68 Å", "log10_prefactor": 14.2}, {"step": "CH3* → CH2* + H*", "times": "5", "rev-vdW-DF2": [-0.64, 1.09, 3.4, 5.2, 6.5], "r²SCAN+rVV10": [-0.66, 1.12, 3.1, 4.9, 6.2], "optB88-vdW": [-0.59, 1.14, 2.8, 4.7, 6.1], "RPBE": [-0.45, 1.13, 2.9, 4.8, 6.1], "bonds_at_the_saddle": "C–H 1.54 Å", "log10_prefactor": 14.8}, {"step": "CH2* → CH* + H*", "times": "10", "rev-vdW-DF2": [-0.99, 0.52, 7.9, 8.8, 9.3], "r²SCAN+rVV10": [-1.1, 0.53, 7.8, 8.6, 9.2], "optB88-vdW": [-1.02, 0.53, 7.8, 8.7, 9.3], "RPBE": [-1.0, 0.49, 8.2, 9.0, 9.6], "bonds_at_the_saddle": "C–H 1.58 Å", "log10_prefactor": 13.3}, {"step": "2 CH* → C2H2*", "times": "10/3", "rev-vdW-DF2": [-0.47, 1.39, -2.3, 0.3, 2.1], "r²SCAN+rVV10": [-0.4, 1.49, -3.4, -0.6, 1.3], "optB88-vdW": [-0.41, 1.38, -2.3, 0.3, 2.2], "RPBE": [-0.48, 1.34, -1.8, 0.7, 2.5], "bonds_at_the_saddle": "C–C 2.36 Å", "log10_prefactor": 12.5}, {"step": "C2H2* → CHC* + H*", "times": "10/3", "rev-vdW-DF2": [-0.62, 1.06, 3.1, 4.8, 6.1], "r²SCAN+rVV10": [-0.68, 1.11, 2.6, 4.4, 5.7], "optB88-vdW": [-0.62, 1.12, 2.5, 4.4, 5.7], "RPBE": [-0.54, 1.12, 2.4, 4.3, 5.7], "bonds_at_the_saddle": "C–H 1.56 Å", "log10_prefactor": 14.2}, {"step": "CHC* + CH* → CHCHC*", "times": "10/3", "rev-vdW-DF2": [0.87, 2.06, -9.7, -5.8, -3.1], "r²SCAN+rVV10": [0.98, 2.25, -11.8, -7.5, -4.6], "optB88-vdW": [0.86, 2.11, -10.3, -6.3, -3.5], "RPBE": [0.77, 2.11, -10.2, -6.2, -3.5], "bonds_at_the_saddle": "C–C 1.91 Å", "log10_prefactor": 12.3}, {"step": "Ti* → Ti(s)", "times": "5", "reaction_energy_eV": {"rev-vdW-DF2": 0.0, "r²SCAN+rVV10": -0.03, "optB88-vdW": -0.03, "RPBE": 0.03}}, {"step": "Ti(s) + Si* → TiSi(s)", "times": "5", "reaction_energy_eV": {"rev-vdW-DF2": -1.29, "r²SCAN+rVV10": -1.45, "optB88-vdW": -1.22, "RPBE": -1.39}}, {"step": "5/2 TiSi(s) → 1/2 Ti5Si3(s) + Si*", "times": "2", "reaction_energy_eV": {"rev-vdW-DF2": 0.51, "r²SCAN+rVV10": 0.6, "optB88-vdW": 0.47, "RPBE": 0.6}}]}, {"dose": "SiH4", "sum": "10 cyclo[CCCCHCH]* + 10/3 CHCHC* + 13 SiH4(g) + 160/3 H* → 10 cyclo[CH(SiH3)CHCHCHCH](g) + 10/3 CH3CH2CH3(g) + 38/3 H2(g) + 3 Si*", "steps": [{"step": "SiH4(g) → SiH4*", "times": "13", "rev-vdW-DF2": [-2.4, 0.0, 5.2, 5.1, 5.1], "r²SCAN+rVV10": [-2.57, 0.0, 5.2, 5.1, 5.1], "optB88-vdW": [-2.27, 0.0, 5.2, 5.1, 5.1], "RPBE": [-1.66, 0.0, 5.2, 5.1, 5.1]}, {"step": "SiH4* → SiH3* + H*, with no saddle by assumption", "times": "13", "note": "Many starts of SiH4* fell apart as they relaxed on the learned potential PET-MAD, so the simulation lets it split and rejoin with no saddle, beside any path that has one. DFT didn't test that.", "reaction_energy_eV": {"rev-vdW-DF2": -1.04, "r²SCAN+rVV10": -1.08, "optB88-vdW": -1.04, "RPBE": -0.99}}, {"step": "SiH3* → SiH2* + H*", "times": "13", "rev-vdW-DF2": [-0.64, 0.56, 7.4, 8.4, 9.1], "r²SCAN+rVV10": [-0.66, 0.68, 6.1, 7.3, 8.2], "optB88-vdW": [-0.6, 0.59, 7.2, 8.2, 8.9], "RPBE": [-0.5, 0.75, 5.5, 6.8, 7.7], "bonds_at_the_saddle": "Si–H 2.02 Å", "log10_prefactor": 13.4}, {"step": "SiH2* → SiH* + H*", "times": "3", "rev-vdW-DF2": [-0.86, 0.38, 9.8, 10.5, 10.9], "r²SCAN+rVV10": [-0.9, 0.35, 10.1, 10.7, 11.1], "optB88-vdW": [-0.84, 0.41, 9.5, 10.2, 10.7], "RPBE": [-0.8, 0.33, 10.3, 10.9, 11.3], "bonds_at_the_saddle": "Si–H 2.12 Å", "log10_prefactor": 13.8}, {"step": "SiH* → Si* + H*", "times": "3", "rev-vdW-DF2": [-0.9, 0.25, 10.6, 11.0, 11.3], "r²SCAN+rVV10": [-0.99, 0.23, 10.7, 11.1, 11.4], "optB88-vdW": [-0.88, 0.27, 10.3, 10.7, 11.1], "RPBE": [-0.83, 0.26, 10.5, 10.9, 11.2], "bonds_at_the_saddle": "Si–H 2.11 Å", "log10_prefactor": 13.2}, {"step": "cyclo[CCCCHCH]* + H* → cyclo[CCCHCHCH]*", "times": "10", "rev-vdW-DF2": [0.99, 2.27, -10.6, -6.4, -3.4], "r²SCAN+rVV10": [1.05, 2.41, -12.0, -7.6, -4.5], "optB88-vdW": [0.93, 2.3, -10.9, -6.6, -3.6], "RPBE": [0.78, 2.22, -10.0, -5.9, -3.0], "bonds_at_the_saddle": "C–H 1.68 Å", "log10_prefactor": 13.6}, {"step": "cyclo[CCCHCHCH]* + H* → cyclo[CCHCHCHCH]*", "times": "10", "rev-vdW-DF2": [1.62, 1.91, -6.7, -3.2, -0.8], "r²SCAN+rVV10": [1.73, 2.04, -8.1, -4.3, -1.7], "optB88-vdW": [1.61, 1.95, -7.1, -3.6, -1.0], "RPBE": [1.49, 1.86, -6.1, -2.7, -0.3], "bonds_at_the_saddle": "C–H 1.44 Å", "log10_prefactor": 13.6}, {"step": "cyclo[CCHCHCHCH]* + H* → (Cp)*", "times": "10", "rev-vdW-DF2": [0.9, 1.66, -4.7, -1.6, 0.6], "r²SCAN+rVV10": [1.01, 1.79, -6.0, -2.7, -0.4], "optB88-vdW": [0.83, 1.65, -4.6, -1.5, 0.7], "RPBE": [0.69, 1.54, -3.4, -0.5, 1.5], "bonds_at_the_saddle": "C–H 1.53 Å", "log10_prefactor": 13.0}, {"step": "(Cp)* + SiH2* → cyclo[CH(SiH2)CHCHCHCH]*", "times": "10", "rev-vdW-DF2": [1.04, 1.38, -1.4, 1.1, 2.9], "r²SCAN+rVV10": [0.99, 1.32, -0.8, 1.7, 3.4], "optB88-vdW": [0.94, 1.4, -1.7, 0.9, 2.7], "RPBE": [0.57, 1.3, -0.5, 1.8, 3.5], "bonds_at_the_saddle": "Si–C 2.42 Å", "log10_prefactor": 13.3}, {"step": "cyclo[CH(SiH2)CHCHCHCH]* + H* → cyclo[CH(SiH3)CHCHCHCH]*, with no saddle by assumption", "times": "10", "note": "Many starts of cyclo[CH(SiH3)CHCHCHCH]* fell apart as they relaxed on the learned potential PET-MAD, so the simulation lets it split and rejoin with no saddle, beside any path that has one. DFT didn't test that.", "reaction_energy_eV": {"rev-vdW-DF2": 1.32, "r²SCAN+rVV10": 1.37, "optB88-vdW": 1.27, "RPBE": 0.93}}, {"step": "cyclo[CH(SiH3)CHCHCHCH]* → cyclo[CH(SiH3)CHCHCHCH](g)", "times": "10", "rev-vdW-DF2": [2.68, 2.68, -10.0, -5.1, -1.7], "r²SCAN+rVV10": [2.84, 2.84, -11.8, -6.6, -3.0], "optB88-vdW": [2.58, 2.58, -9.0, -4.3, -1.0], "RPBE": [1.64, 1.64, 1.1, 4.0, 6.1], "log10_prefactor": 18.4}, {"step": "CHCHC* + H* → CH2CHC*", "times": "10/3", "rev-vdW-DF2": [1.35, 2.09, -8.7, -4.8, -2.1], "r²SCAN+rVV10": [1.45, 2.23, -10.2, -6.1, -3.2], "optB88-vdW": [1.31, 2.14, -9.2, -5.2, -2.5], "RPBE": [1.19, 2.06, -8.3, -4.5, -1.9], "bonds_at_the_saddle": "C–H 1.49 Å", "log10_prefactor": 13.6}, {"step": "CH2CHC* + H* → CH3CHC*", "times": "10/3", "rev-vdW-DF2": [0.97, 1.62, -3.6, -0.6, 1.5], "r²SCAN+rVV10": [1.05, 1.74, -4.8, -1.6, 0.7], "optB88-vdW": [0.97, 1.64, -3.8, -0.7, 1.4], "RPBE": [0.87, 1.56, -2.9, 0.0, 2.0], "bonds_at_the_saddle": "C–H 1.78 Å", "log10_prefactor": 13.7}, {"step": "CH3CHC* + H* → CH3CH2C*", "times": "10/3", "rev-vdW-DF2": [0.86, 1.66, -3.9, -0.8, 1.3], "r²SCAN+rVV10": [0.88, 1.75, -5.0, -1.7, 0.6], "optB88-vdW": [0.8, 1.62, -3.5, -0.5, 1.6], "RPBE": [0.56, 1.44, -1.6, 1.0, 2.9], "bonds_at_the_saddle": "C–H 1.83 Å", "log10_prefactor": 13.7}, {"step": "CH3CH2C* + H* → CH3CH2CH*", "times": "10/3", "rev-vdW-DF2": [1.07, 1.54, -3.1, -0.3, 1.8], "r²SCAN+rVV10": [1.18, 1.66, -4.4, -1.3, 0.8], "optB88-vdW": [1.08, 1.59, -3.6, -0.7, 1.4], "RPBE": [1.01, 1.53, -3.0, -0.2, 1.8], "bonds_at_the_saddle": "C–H 1.56 Å", "log10_prefactor": 13.3}, {"step": "CH3CH2CH* + H* → CH3CH2CH2*", "times": "10/3", "rev-vdW-DF2": [0.74, 1.72, -5.0, -1.8, 0.4], "r²SCAN+rVV10": [0.77, 1.84, -6.2, -2.8, -0.4], "optB88-vdW": [0.71, 1.7, -4.8, -1.6, 0.6], "RPBE": [0.57, 1.69, -4.6, -1.5, 0.7], "bonds_at_the_saddle": "C–H 1.95 Å", "log10_prefactor": 13.3}, {"step": "CH3CH2CH2* + H* → CH3CH2CH3*", "times": "10/3", "rev-vdW-DF2": [1.89, 2.21, -9.9, -5.8, -2.9], "r²SCAN+rVV10": [1.99, 2.35, -11.4, -7.0, -3.9], "optB88-vdW": [1.8, 2.21, -9.9, -5.8, -2.8], "RPBE": [1.45, 2.15, -9.3, -5.3, -2.4], "bonds_at_the_saddle": "C–H 1.46 Å", "log10_prefactor": 13.7}, {"step": "CH3CH2CH3* → CH3CH2CH3(g)", "times": "10/3", "rev-vdW-DF2": [0.48, 0.48, 11.6, 12.4, 12.9], "r²SCAN+rVV10": [0.54, 0.54, 11.0, 11.8, 12.4], "optB88-vdW": [0.51, 0.51, 11.4, 12.2, 12.7], "RPBE": [-0.24, 0.0, 13.0, 13.1, 13.1], "log10_prefactor": 16.6}, {"step": "2 H* → H2*", "times": "38/3", "rev-vdW-DF2": [2.3, 2.41, -12.1, -7.6, -4.4], "r²SCAN+rVV10": [2.49, 2.59, -14.1, -9.2, -5.8], "optB88-vdW": [2.28, 2.4, -12.1, -7.5, -4.4], "RPBE": [2.16, 2.29, -10.9, -6.5, -3.5], "bonds_at_the_saddle": "H–H 0.84 Å", "log10_prefactor": 13.6}, {"step": "H2* → H2(g)", "times": "38/3", "rev-vdW-DF2": [0.38, 0.38, 10.9, 11.4, 11.8], "r²SCAN+rVV10": [0.42, 0.42, 10.5, 11.1, 11.5], "optB88-vdW": [0.36, 0.36, 11.2, 11.7, 12.0], "RPBE": [0.17, 0.17, 13.0, 13.1, 13.1], "log10_prefactor": 14.8}]}]}, "competing_reactions": {"fastest_steps_of_each_reactant_and_ligand": {"Ti(CH3)2Cp2*": [{"step": "Ti(CH3)2Cp2* → Ti(CH2)(CH3)Cp2* + H*", "values": "as above"}, {"step": "Ti(CH3)2Cp2* → Ti(cyclo[CCHCHCHCH])(CH3)2(Cp)* + H*", "rev-vdW-DF2": [-1.57, 0.46, 8.7, 9.4, 9.9], "r²SCAN+rVV10": [-1.55, 0.54, 7.9, 8.7, 9.3], "optB88-vdW": [-1.44, 0.47, 8.6, 9.3, 9.8], "RPBE": [-0.82, 0.74, 5.7, 6.9, 7.8], "bonds_at_the_saddle": "C–H 1.72 Å", "log10_prefactor": 13.4}, {"step": "Ti(CH3)2Cp2* → Ti(CH3)2(Cp)* + (Cp)*", "note": "Its top isn't a converged saddle, but is held where a learned potential's was.", "rev-vdW-DF2": [-2.51, 8.4, 9.2, 9.7], "r²SCAN+rVV10": [-2.44, 0.42, 8.6, 9.3, 9.8], "optB88-vdW": [-2.22, 0.42, 8.6, 9.4, 9.9], "RPBE": [-1.46, 8.4, 9.2, 9.7], "log10_prefactor": 13.1}, {"step": "Ti(CH3)2Cp2* → Ti(CH3)2Cp2(g)", "rev-vdW-DF2": [1.81, 1.81, -1.1, 2.2, 4.6], "r²SCAN+rVV10": [1.92, 1.92, -2.3, 1.3, 3.7], "optB88-vdW": [1.82, 1.82, -1.2, 2.2, 4.5], "RPBE": [0.14, 0.14, 13.0, 13.1, 13.1], "log10_prefactor": 18.2}], "SiH4*": [{"step": "SiH4* → SiH3* + H*, with no saddle by assumption", "values": "as above"}, {"step": "SiH4* → SiH3* + H*", "rev-vdW-DF2": [-1.04, 0.42, 9.0, 9.7, 10.3], "r²SCAN+rVV10": [-1.08, 0.48, 8.3, 9.2, 9.8], "optB88-vdW": [-1.04, 0.43, 8.9, 9.6, 10.2], "RPBE": [-0.99, 0.48, 8.4, 9.2, 9.8], "bonds_at_the_saddle": "Si–H 2.81 Å", "log10_prefactor": 13.4}, {"step": "SiH4* → SiH4(g)", "rev-vdW-DF2": [2.4, 2.4, -8.9, -4.5, -1.4], "r²SCAN+rVV10": [2.57, 2.57, -10.7, -6.0, -2.7], "optB88-vdW": [2.27, 2.27, -7.5, -3.3, -0.4], "RPBE": [1.66, 1.66, -0.9, 2.1, 4.2], "log10_prefactor": 16.6}], "CH3*": [{"step": "CH3* → CH2* + H*", "values": "as above"}, {"step": "CH3* → CH3(g)", "rev-vdW-DF2": [3.22, 3.22, -16.3, -10.5, -6.4], "r²SCAN+rVV10": [3.15, 3.15, -15.5, -9.9, -5.9], "optB88-vdW": [3.12, 3.12, -15.3, -9.7, -5.7], "RPBE": [2.5, 2.5, -8.7, -4.2, -1.1], "log10_prefactor": 17.8}], "(Cp)*": [{"step": "(Cp)* → cyclo[CCHCHCHCH]* + H*", "rev-vdW-DF2": [-0.9, 0.76, 6.1, 7.3, 8.1], "r²SCAN+rVV10": [-1.01, 0.78, 5.9, 7.1, 8.0], "optB88-vdW": [-0.83, 0.82, 5.4, 6.8, 7.7], "RPBE": [-0.69, 0.85, 5.1, 6.5, 7.4], "bonds_at_the_saddle": "C–H 1.53 Å", "log10_prefactor": 14.0}]}, "the_precursor_alone": {"about": "One dose and purge of the precursor on the clean face at 400 °C, in rev-vdW-DF2's simulation.", "gases_given_off_less_taken_up_per_nm2": {"H2(g)": 3.4, "Ti(CH3)2Cp2(g)": -0.81}, "left_on_each_nm2": {"H*": 2.1, "cyclo[CCCCHCH]*": 1.6, "C*": 0.82, "Ti*": 0.81, "C2H2*": 0.39}, "one_of_its_routes": "Ti(CH3)2Cp2(g) → Ti* + 2 cyclo[CCCCHCH]* + 5 H2(g) + C2H2*", "steps": [{"step": "Ti(CH3)2Cp2(g) → Ti(CH3)2Cp2*", "values": "as above"}, {"step": "Ti(CH3)2Cp2* → Ti(CH3)2(Cp)* + (Cp)*", "values": "as above"}, {"step": "Ti(CH3)2(Cp)* → Ti(CH3)(Cp)* + CH3*", "rev-vdW-DF2": [-0.91, 0.41, 7.9, 8.6, 9.2], "r²SCAN+rVV10": [-0.93, 0.49, 7.1, 8.0, 8.6], "optB88-vdW": [-0.85, 7.6, 8.4, 9.0], "RPBE": [-0.77, 0.49, 7.0, 7.9, 8.6], "bonds_at_the_saddle": "Ti–C 2.78 Å", "log10_prefactor": 12.3}, {"step": "Ti(CH3)(Cp)* → Ti(Cp)* + CH3*", "rev-vdW-DF2": [-0.81, 0.61, 6.2, 7.5, 8.4], "r²SCAN+rVV10": [-0.83, 0.68, 5.4, 6.9, 7.9], "optB88-vdW": [-0.84, 0.6, 6.4, 7.6, 8.5], "RPBE": [-1.29, 0.27, 9.9, 10.5, 11.0], "bonds_at_the_saddle": "Ti–C 2.62 Å", "log10_prefactor": 12.9}, {"step": "Ti(Cp)* → Ti(cyclo[CCHCHCHCH])* + H*", "values": "as above"}, {"step": "Ti(cyclo[CCHCHCHCH])* → Ti* + cyclo[CCHCHCHCH]*", "values": "as above"}, {"step": "(Cp)* → cyclo[CCHCHCHCH]* + H*", "values": "as above"}, {"step": "cyclo[CCHCHCHCH]* → cyclo[CCCHCHCH]* + H*", "times": "2", "values": "as above"}, {"step": "cyclo[CCCHCHCH]* → cyclo[CCCCHCH]* + H*", "times": "2", "values": "as above"}, {"step": "CH3* → CH2* + H*", "times": "2", "values": "as above"}, {"step": "CH2* → CH* + H*", "times": "2", "values": "as above"}, {"step": "2 CH* → C2H2*", "values": "as above"}, {"step": "2 H* → H2*", "times": "5", "values": "as above"}, {"step": "H2* → H2(g)", "times": "5", "values": "as above"}]}, "by_thermodynamics": {"about": "Each reactant's most favourable overall reaction by itself or with the film, whatever its rate, among the calculated solids and this network's gases, by rev-vdW-DF2's free energy at 300 °C.", "Ti(CH3)2Cp2": {"reaction": "76/5 Ti5Si3(s) + Ti(CH3)2Cp2(g) → 57/5 Ti5Si4(s) + 8 TiH2(s) + 12 TiC(s)", "electronic energy, and free energy at 200, 300 and 400 °C with each gas at 1 bar, in eV": {"rev-vdW-DF2": [-22.35, -21.2, -20.69, -20.15], "r²SCAN+rVV10": [-23.09, -21.93, -21.42, -20.89], "optB88-vdW": [-23.26, -22.11, -21.6, -21.06], "RPBE": [-13.84, -12.68, -12.17, -11.64]}, "agreement": "The functionals agree on the sign at 300 °C, where they differ by up to 9.43 eV, or 50% of its mean size."}, "SiH4": {"reaction": "13/5 Ti5Si3(s) + SiH4(g) → 11/5 Ti5Si4(s) + 2 TiH2(s)", "electronic energy, and free energy at 200, 300 and 400 °C with each gas at 1 bar, in eV": {"rev-vdW-DF2": [-3.05, -1.99, -1.78, -1.58], "r²SCAN+rVV10": [-3.14, -2.07, -1.87, -1.66], "optB88-vdW": [-3.02, -1.95, -1.75, -1.54], "RPBE": [-1.92, -0.85, -0.65]}}}, "decomposition_in_the_gas": {"method": "Single points in Gaussian bases in our DFT code, on PBE0-D3(BJ) structures, for the single steps that a search with the learned potential OrbMol-v2 found likeliest. Saddles have transition-state theory's rates, and bonds that break without one a ceiling, from rejoining at every collision. The rates are for 10 Pa of the vapour in 100 Pa of N2, and are forward ones alone, so less is lost where the products rejoin. Surfaces, chains and routes of several steps aren't counted, and can be far faster. Against 5 measured rates of silanes' and aluminium alkyls' eliminations at high pressure, the rates were off by a mean factor of 18.1 in ωB97M-V, 19.8 in PBE0-D3(BJ) and 86.0 in r²SCAN-D4. As free-energy barriers, in ωB97M-V, 8 differences between them of over 0.2 eV (0.68 on average) were 29% off, and 100% had the right sign. So ωB97M-V missed our pass mark (tenfold, with differences under 50% off and 85% right in sign). No transition metal's rate was checked, nor the slowing at low pressure. These rates aren't in the simulation.", "Ti(CH3)2Cp2": {"fastest_at_400_°C": "Ti(CH3)2Cp2 → Ti(CH3)Cp2 + CH3", "log10 of a ceiling on the calculated channels' forward rate per second at 200, 300 and 400 °C": {"ωB97M-V": [1.0, 4.1, 6.0], "PBE0-D3(BJ)": [1.0, 4.1, 6.0], "r²SCAN-D4": [0.5, 3.6, 5.8], "ωB97M(2)": [-0.6, 2.1, 4.5], "CCSD(T)": [-0.4, 2.2, 4.4]}}, "SiH4": {"fastest_at_400_°C": "SiH4 → SiH2 + H2", "doubts": ["This molecule is one of the check's. At 837 °C and high pressure, ωB97M-V's rate for single molecules is 7.4 times too slow."], "log10 of the calculated channels' forward rate per second at 200, 300 and 400 °C": {"ωB97M-V": [-13.9, -9.4, -6.3], "PBE0-D3(BJ)": [-14.8, -10.2, -6.9], "r²SCAN-D4": [-15.2, -10.5, -7.2], "ωB97M(2)": [-14.9, -10.2, -7.0], "CCSD(T)": [-14.4, -9.8, -6.7]}}}}, "simulated_growth": {"about": "Simulated every 25 °C. Growth is the metal's atoms a nm² in the last cycle, and counts from 0.15. It's unlimited, as in chemical vapour deposition, if it's over 30 or if a dose of the precursor by itself still deposits over a quarter as much after 200 to 1,900 s of it, on the shared steps, which lack any traps or routes that this cycle's add. That deposit may then still be changing, by tenfold or more. What one reactant deposits otherwise is named at about that share, and etching is a net loss of the metal. Such rates assume an endless supply of gas. Self-limited growth needn't be saturated, since the cycle may clear the residues that stop a reactant by itself. A window is where growth is self-limited, the metal's share of the deposit is within 9 at.% of the film's, the precursor doesn't go on depositing with its residues, and no foreign solid is named. One is named only if it's favoured at the end of every dose (in unlimited growth, of the precursor's), among the elements and the incomplete set of compounds, nearly all binary, that were calculated. The face also has to hold over one atom a nm² of each of its foreign elements, even if only in whole ligands, so a solid may be favoured within a window too. Of several, the one that gains most for each of its atoms is named, though another may be more stable. All four functionals put every checked deposition from a halide, a carbonyl or RuO4 too far uphill, by about half of its enthalpy's mean size, so a lack of growth, or etching, may be false even where they agree.", "doubt": "The precursor's carbon has no sink in the model's main runs, so any that stays shuts the face, and limits the growth by assumption. A lack of deposition by the precursor alone, or a window's upper end, is therefore no sign that it's stable. In the other limit, if its carbon can also become graphite with no barrier, which may be too easy, the precursor alone still stops up to 650 °C in rev-vdW-DF2. Other residues, or fragments that don't reach bare C, can still shut the face, so that is no sign of stability either.", "rev-vdW-DF2": {"outcomes": {"50 to 150 °C": "no growth of Ti5Si3, with solid TiC favoured", "175 to 200 °C": "no growth of Ti5Si3", "225 to 650 °C": "no growth of Ti5Si3, with solid SiC favoured"}, "°C": [100, 150, 200, 250, 300, 350, 400], "Ti in a cycle": [0, 0, 0, 0, 0, 0, 0], "Si in a cycle": [0, 0.0061, 0, 0, 0, 0, 0], "Ti from the precursor alone, with no sink for its carbon": [0, 0, 0, 0, 0, 0, 0], "Ti from the precursor alone, if its residues can form solids, and its carbon graphite, with no barrier": [0, 0, 0, 0, 0, 0, 0], "C left in broken ligands by its first dose": [9.3, 9.4, 9.4, 9.1, 9.2, 10, 9.8], "at_400_°C_where_the_cycles_give_no_growth": {"left_on_each_nm2": {"Si*": 17, "C*": 3.3, "H*": 2.1, "CHCHC*": 0.89}}}, "r²SCAN+rVV10": {"outcomes": {"50 to 200 °C": "no growth of Ti5Si3, with solid TiC favoured", "225 to 250 °C": "no growth of Ti5Si3", "275 to 650 °C": "no growth of Ti5Si3, with solid SiC favoured"}, "°C": [100, 150, 200, 250, 300, 350, 400], "Ti in a cycle": [0, 0, 0, 0, 0, 0, 0], "Si in a cycle": [0, 0, 0.011, 0.0085, 0, 0, 0], "Ti from the precursor alone, with no sink for its carbon": [0, 0, 0, 0, 0, 0, 0], "Ti from the precursor alone, if its residues can form solids, and its carbon graphite, with no barrier": [0, 0, 0, 0, 0, 0, 0], "still_changing_in_the_last_cycle": "225 °C", "C left in broken ligands by its first dose": [9.0, 9.5, 9.6, 9.2, 9.1, 9.5, 10], "at_400_°C_where_the_cycles_give_no_growth": {"left_on_each_nm2": {"Si*": 17, "H*": 2.1, "C*": 1.9, "cyclo[CCCCHCH]*": 1.6}}}, "optB88-vdW": {"outcomes": {"50 to 150 °C": "no growth of Ti5Si3, with solid TiC favoured", "175 to 200 °C": "no growth of Ti5Si3", "225 to 650 °C": "no growth of Ti5Si3, with solid SiC favoured"}, "°C": [100, 150, 200, 250, 300, 350, 400], "Ti in a cycle": [0, 0, 0, 0, 0, 0, 0], "Si in a cycle": [0, 0.0061, 0.058, 0, 0, 0, 0], "Ti from the precursor alone, with no sink for its carbon": [0, 0, 0, 0, 0, 0, 0], "Ti from the precursor alone, if its residues can form solids, and its carbon graphite, with no barrier": [0, 0, 0, 0, 0, 0, 0], "still_changing_in_the_last_cycle": "175 to 225 °C", "C left in broken ligands by its first dose": [9.3, 9.4, 9.4, 9.2, 9.6, 11, 10], "at_400_°C_where_the_cycles_give_no_growth": {"left_on_each_nm2": {"Si*": 17, "C*": 2.4, "H*": 2.1, "cyclo[CCCCHCH]*": 1.3}}}, "RPBE": {"outcomes": {"50 to 375 °C": "no growth of Ti5Si3", "400 to 650 °C": "no growth of Ti5Si3, with solid SiC favoured"}, "°C": [100, 150, 200, 250, 300, 350, 400], "Ti in a cycle": [0, 0, 0, 0, 0, 0, 0], "Si in a cycle": [0, 0, 0.079, 0, 0, 0, 0], "Ti from the precursor alone, with no sink for its carbon": [0, 0, 0, 0, 0, 0, 0], "Ti from the precursor alone, if its residues can form solids, and its carbon graphite, with no barrier": [0, 0, 0, 0, 0, 0, 0], "still_changing_in_the_last_cycle": "175 to 200 °C", "C left in broken ligands by its first dose": [0, 0.0052, 0.011, 0.02, 0.034, 0.052, 0.079], "at_400_°C_where_the_cycles_give_no_growth": {"left_on_each_nm2": {"Si*": 17, "C*": 2.1, "H*": 1.9}}}, "rev-vdW-DF2, if every adsorbate crowds every other": {"50 to 225 °C": "no growth of Ti5Si3, with solid TiC favoured", "250 to 325 °C": "no growth of Ti5Si3", "350 to 650 °C": "no growth of Ti5Si3, with solid SiC favoured"}}, "one_simulated_cycle": {"about": "Cycle 100 of rev-vdW-DF2's simulation at 400 °C, on each nm². Only the largest amounts are given.", "doses": [{"dose": "Ti(CH3)2Cp2", "gases_given_off_less_taken_up": {}, "left_after_its_purge": {"Si*": 17, "C*": 3.3, "H*": 2.1, "CHCHC*": 0.89, "cyclo[CCCCHCH]*": 0.75}, "change_in_solids": {}}, {"dose": "SiH4", "gases_given_off_less_taken_up": {}, "left_after_its_purge": {"Si*": 17, "C*": 3.3, "H*": 2.1, "CHCHC*": 0.89, "cyclo[CCCCHCH]*": 0.75}, "change_in_solids": {}}]}, "simulated_window_up_to_400_°C": {"rev-vdW-DF2": "none", "r²SCAN+rVV10": "none", "optB88-vdW": "none", "RPBE": "none", "agreement": "No functional has one.", "rev-vdW-DF2, if every adsorbate crowds every other": "none"}}